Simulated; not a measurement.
{"formula": "Na2PtH2F8", "space_group": "C2/m", "property": "spin–orbit splittings at the band edges", "method": {"name": "r²SCAN with spin–orbit coupling", "program": "dft", "known_error": "In our tests on 11 semiconductors with no atom heavier than tellurium, r²SCAN's split-off energies were typically 5% under the measured ones (in Carrier and Wei, arXiv:cond-mat/0403409), while its gaps are usually too narrow, and its spin splittings have had only one test against measurement (Sakano et al., arXiv:1205.3005)."}, "notes": ["The bands, and so the gap, were made self-consistent with spin–orbit coupling, with no atom moved.", "The crystal has an inversion, which with time reversal keeps every level twofold, so no band's spins are split.", "Coordinates of k are in the reciprocal axes of the conventional cell.", "The remaining notes are on the crystal's structure and ground state.", "In our tests on compounds of Rh, Ir, Pd, Pt or Au with oxygen or a halogen, the gap in r²SCAN was typically 30 to 50% narrower than HSE06's, which may itself be too wide.", "With spin–orbit coupling a gap in r²SCAN is usually too narrow, so it needn't be nearer the real one than the gap without."], "structure": {"cell": {"a": 7.362, "b": 8.111, "c": 5.448, "beta": 114.27}, "sites": [["Na", "4g", 0, 0.268, 0], ["Pt", "2c", 0, 0, 0.5], ["H", "4i", 0.3588, 0, 0.2852], ["F", "4i", 0.1429, 0, 0.2676], ["F", "4i", 0.4712, 0, 0.2399], ["F", "8j", 0.1649, 0.1704, 0.739]], "relaxed_in": "r²SCAN", "starting_structure": "a calculated one, made by putting other elements into a structure from the Materials Project or the Crystallography Open Database and relaxing it with the learned potential PET-OMat"}, "values": {"r²SCAN_gap_without_the_coupling_eV": 3.05, "r²SCAN_gap_with_the_coupling_eV": 2.87, "valence_top_at": "zone-boundary point k = (1, 0, −0.5)", "conduction_bottom_at": "zone-boundary point k = (1, 0, −0.5)", "valence_split_off_energy_eV": 0.69, "valence_spin_splitting_meV": 0, "valence_spin_splitting_coefficient_α_eV_Å": 0, "conduction_spin_splitting_meV": 0, "conduction_spin_splitting_coefficient_α_eV_Å": 0}, "ground_state": {"method": "r²SCAN", "program": "dft", "energy_above_hull_meV_per_atom": 0, "magnetic_order": "none"}, "notes_on_the_results": {"notes": ["Without the coupling, the valence edge at the zone-boundary point k = (1, 0, −0.5) has three levels within 271 meV. With it, the second pair of levels there lies 621 meV lower than the first, and the third 813 meV lower. That fits one threefold level which the crystal field has split, with a split-off energy of 686 meV, though the levels' orbitals weren't examined. The coupling has the reverse of its sign in p orbitals, so papers often give this energy a minus sign.", "Without the coupling, the conduction edge isn't a threefold level that lies clear of the other bands, so it gets no split-off energy."]}, "run_times": {"this_property": ["r²SCAN+SOC single point with band energies (13 atoms, 60 k-points, with a search for the band edges over many further k-points): 6 s on 16 vCPUs (AMD EPYC)."]}}